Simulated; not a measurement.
{"formula": "BaSrMgGa", "space_group": "F-43m", "property": "relaxed structure and formation energy", "method": {"name": "r²SCAN", "program": "dft", "known_error": "On alloys and other crystals with few anions or none in our tests, it missed measured formation enthalpies by 0.05 eV per atom and volumes by 1.5% on average. Its competing phases and elements may have used any of our builds. Put on one zero, their energies agreed within 0.13 meV per atom in nine of ten, but about one magnetic run in fifty ended in another state."}, "notes": ["A learned potential took the relaxation's first steps, and DFT finished it. No distortion of lower symmetry was looked for, except any that an order of spins or orbitals brings, so the crystal may be unstable against one.", "The hull is built from a list of measured and predicted phases of these elements, in the same method. Most of those were relaxed by a learned potential and then loosely by DFT, which in a few left the potential's cell as it was.", "The states at the Fermi level are averaged over about 0.1 eV.", "Our list of phases has no other structure of this formula, so none was compared."], "values": {"formation_energy_eV_per_atom": -0.192, "energy_above_hull_meV_per_atom": 109, "cohesive_energy_eV_per_atom": 2.29, "band_gap_eV": 0.0, "states_at_fermi_level_per_eV_per_atom": 0.96, "unenhanced_sommerfeld_coefficient_mJ_per_K2_per_mol_of_atoms": 2.27, "density_g_per_cm3": 3.81, "volume_Å3_per_atom": 34.77, "magnetic_order": "none", "dimensions_of_bonding": 3, "is_polar": false, "nearest_neighbours_Å": {"Ba–Ga": 3.56, "Ba–Mg": 3.56, "Sr–Mg": 3.56}, "neighbours": {"Ba": "4 Mg at 3.56 Å, 4 Ga at 3.56 Å and 6 Sr at 4.11 Å", "Sr": "4 Mg at 3.56 Å, 4 Ga at 3.56 Å and 6 Ba at 4.11 Å", "Mg": "4 Sr at 3.56 Å and 4 Ba at 3.56 Å", "Ga": "4 Ba at 3.56 Å and 4 Sr at 3.56 Å"}, "lowest_mixture_of_other_formulas": [{"formula": "Ba2MgGa", "space_group": "Cmcm", "share_of_atoms": 0.408, "formation_energy_eV_per_atom": -0.299, "structure_is_from": "Alexandria"}, {"formula": "Sr8Ga7", "space_group": "P2_13", "share_of_atoms": 0.317, "formation_energy_eV_per_atom": -0.481, "structure_is_from": "the Materials Project"}, {"formula": "SrMg2", "space_group": "P6_3/mmc", "share_of_atoms": 0.222, "formation_energy_eV_per_atom": -0.111, "structure_is_from": "the Materials Project"}, {"formula": "Ba13Sr2", "space_group": "P-1", "share_of_atoms": 0.053, "formation_energy_eV_per_atom": -0.022, "structure_is_from": "Alexandria"}], "energy_above_that_mixture_meV_per_atom": 109}, "structure": {"cell": {"a": 8.224}, "sites": [["Ba", "4a", 0, 0, 0], ["Sr", "4b", 0.5, 0.5, 0.5], ["Mg", "4c", 0.25, 0.25, 0.25], ["Ga", "4d", 0.75, 0.75, 0.75]], "relaxed_in": "r²SCAN", "before_relaxation": {"source": "a calculated one from the Alexandria database", "space_group": "F-43m", "cell": {"a": 8.234}, "sites": [["Ba", "4a", 0, 0, 0], ["Sr", "4b", 0.5, 0.5, 0.5], ["Mg", "4c", 0.25, 0.25, 0.25], ["Ga", "4d", 0.75, 0.75, 0.75]]}}, "notes_on_the_results": {"notes": ["The formation energy is relative to bcc Ba, fcc Sr (ferromagnetic in r²SCAN, unlike the real metal; the moments lower that metal by about 8 meV per Sr atom), hcp Mg and α-Ga.", "No lower state came from starting with parallel or opposed spins."]}, "run_times": {"relaxation_and_ground_state": ["The learned potential PET-MAD, first guess at the structure, which DFT may not use (4 atoms): 10 s on 4 vCPUs (AMD EPYC).", "r²SCAN single point, 6 runs: from 6 s (4 atoms, 6×6×6 k-mesh, light settings) to 21 s (8 atoms, 108 k-points, spin-polarised, light settings) on 4 vCPUs (AMD EPYC), summing to 70 s.", "r²SCAN relaxation, 2 runs (4 atoms, 4 steps): 10 s (7×7×7 k-mesh) and 24 s (12×12×12 k-mesh) on 4 vCPUs (AMD EPYC).", "r²SCAN single point with band energies (4 atoms, 7×7×7 k-mesh, bands at 72 k-points): 13 s on 4 vCPUs (AMD EPYC).", "Together these used 8.5 vCPU-minutes."]}}